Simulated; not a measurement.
{"step": "RuCl(CO)* → RuCl* + CO*", "face": "RuAl(100)", "about": "Part of a network of reactions for the thermal atomic layer deposition of RuAl on itself. The slab was cut from the crystal at rev-vdW-DF2's lattice (a = 2.993 Å), and is 8.8 Å thick, with its lowest 57% of atoms held and Al outermost. In rev-vdW-DF2 it had the lowest surface energy of 8 endings of 5 low-index faces that aren't polar, each in its smallest cell, at chemical potentials midway between those of the film's equilibria with its two neighbouring solids. In rev-vdW-DF2's tests of this slab with Cl, CO and an adatom, a finer k-mesh than the energies' moved an energy of adsorption by up to 0.02 eV (0.9%), a wider cell (where the site was the same) by 0.02 eV (0.9%), and more held layers by 0.02 eV (1.2%), where the percentages are of those energies' mean size.", "method": "Plane-wave PAW DFT in our DFT code. rev-vdW-DF2 made the structures and vibrations, from starts that learned potentials proposed, and r²SCAN+rVV10, optB88-vdW and RPBE are single points on those structures. optB88-vdW is close kin to rev-vdW-DF2, so their agreement shows little, and RPBE has no dispersion, so it binds large fragments too weakly. A star marks what is adsorbed. Each fragment is alone in its cell on a clean face, where a film that grows is crowded and rough. Energies are electronic, with no zero-point energy unless they say so. The slab is Al48Ru36, with its lowest 48 atoms held, in a cell of 1.07 nm² by 25 Å, with a dipole correction. Its k-mesh is 2×2 shifted for structures and 3×3 for energies, which are extrapolated from a Gaussian smearing of 0.2 eV. Each energy had a search for lower electronic states. rev-vdW-DF2's also tested for a magnet, and the other methods have spin only where it found one. Wavenumbers are with the slab held still, so by the reduced mass the stretch of a bond to one of its atoms is too low, by up to about half where that atom is much the lighter. Reactants and products are each at their lowest found, and apart, from runs that aren't among those timed here. Atoms count as bonded within 1.22 times the sum of their covalent radii plus 0.1 Å, and hollows of different stacking aren't told apart.", "search": "The learned potential PET-MAD began 18 scans and 40 guesses with the bonds half made, and refined the lowest, which it also tried at 24 other places. Another learned potential climbed from 32 copies of the lowest tops. DFT tried 2 of the lowest paths, and a lower one may exist. Moves between sites and conformers are taken to be faster than the step. One calculator jumped between all these structures, which is the likely cause of any warning on its trajectory's energy.", "known_errors": ["Against 15 barriers of small molecules on Ru, Rh, Ir and NiAl, derived from measurements (three are those of functionals that match molecular beams, one of them RPBE), the mean absolute error was 0.41 eV (46% of the mean size) in rev-vdW-DF2, 0.50 (55%) in r²SCAN+rVV10, 0.35 (39%) in optB88-vdW and 0.16 (18%) in RPBE. On average rev-vdW-DF2 put the 7 from the gas 0.56 eV (77%) too low, the 5 splittings on the surface 0.29 eV (31%) too low and the 3 recombinations 0.28 eV (22%) too high. In rev-vdW-DF2, 29 differences between them of over 0.2 eV (0.87 on average) were 58% off, and 86% had the right sign. So rev-vdW-DF2 missed our pass mark (0.2 eV and 25%, with differences under 50% off and 85% right in sign). RPBE met it. Trends between faces are barely tested. No measured case had a halogen, a precursor or a large ligand, or was on Mo or a silicide.", "In all 26 whole reactions that were checked against tabulated enthalpies (of metal halides, carbonyls and RuO₄), all four methods put the way from the gaseous precursor to the film too far uphill, by a mean 1.6 to 1.9 eV a molecule (47% to 57% of the mean size). Their spread doesn't show this error, and how it's shared among the steps is unknown.", "A random 162 steps were searched again on PET-MAD alone, about three times as hard and from another seed. In rev-vdW-DF2 its top was over 0.1 eV lower (about 14% of a typical barrier) in 24, and that much higher in 11. Only 10 of the lower ones were converged saddles that lead to the products, and those were at most 0.5 eV lower.", "As a test of the program alone, VASP made r²SCAN+rVV10 single points on the same structures for 1099 steps of smaller fragments without spin. Its barriers differed from our DFT code's by a mean 0.004 eV (0.6% of their mean size), and by at most 0.03."], "outcome": "The top is a saddle that was converged on DFT's forces, with a negative curvature along its mode. DFT relaxations from its two sides gave the structures before and after it. Those could stop at 0.05 eV/Å, so either may be a shelf and no true minimum.", "top_above_the_reactants_eV": {"rev-vdW-DF2": 1.6, "r²SCAN+rVV10": 1.68, "optB88-vdW": 1.64, "RPBE": 1.66, "range": "0.08 eV, 5% of their mean size (0.08 eV without RPBE)"}, "reaction_energy_eV": {"rev-vdW-DF2": 1.24, "r²SCAN+rVV10": 1.44, "optB88-vdW": 1.16, "RPBE": 1.01, "range": "0.43 eV, 35% of their mean size (0.28 eV without RPBE)", "signs": "agree"}, "rates": {"about": "By transition-state theory, at kT/h over the highest in free energy of the top and the two sides, with no tunnelling, diffusion or count of equivalent paths. Where two fragments meet, a constant is per site, and is to be multiplied by both coverages. The adsorbate's atoms vibrate harmonically on a rigid slab, with imaginary modes and those under 50 cm⁻¹ raised to that, which understates the entropy of what is loosely bound.", "°C": [200, 300, 400], "forward": {"rev-vdW-DF2_zero_point_change_to_the_top_eV": -0.03, "rev-vdW-DF2_prefactor_over_the_top_at_300_°C_per_s": "3.3e+12", "log10_rate_constant_per_s": {"rev-vdW-DF2": [-4.2, -1.3, 0.8], "r²SCAN+rVV10": [-5.1, -2.0, 0.2], "optB88-vdW": [-4.7, -1.6, 0.5], "RPBE": [-4.9, -1.8, 0.3], "range": [0.9, 0.7, 0.6], "range_without_RPBE": [0.9, 0.7, 0.6]}}, "backward": {"rev-vdW-DF2_zero_point_change_to_the_top_eV": -0.01, "rev-vdW-DF2_prefactor_over_the_top_at_300_°C_per_s": "7.2e+11", "log10_rate_constant_per_s": {"rev-vdW-DF2": [8.1, 8.8, 9.2], "r²SCAN+rVV10": [9.5, 9.9, 10.2], "optB88-vdW": [6.9, 7.8, 8.4], "RPBE": [5.1, 6.3, 7.1], "range": [4.4, 3.6, 3.1], "range_without_RPBE": [2.6, 2.1, 1.8]}}}, "in_rev-vdW-DF2": {"apart": {"RuCl(CO)*": "Ru to 4 Al and 1 Ru; C to 1 Al; Cl to 1 Al", "RuCl*": "Ru to 4 Al and 1 Ru", "CO*": "C to 1 Al"}, "along_the_path": {"before": {"eV_against_the_top_on_the_structures_mesh": -0.96, "parting_Ru1–C2_Å": 1.96, "bonded": "Ru to 4 Al and 1 Ru; C to 3 Al and 1 Ru; O to 1 Al; Cl to 1 Al"}, "top": {"eV_against_the_top_on_the_structures_mesh": 0.0, "parting_Ru1–C2_Å": 2.83, "bonded": "Ru to 4 Al and 1 Ru; C to 2 Al and 1 Ru"}, "after": {"eV_against_the_top_on_the_structures_mesh": -0.07, "parting_Ru1–C2_Å": 3.36, "bonded": "Ru to 4 Al and 1 Ru; C to 2 Al and 1 Ru"}}, "at_the_top": {"bonds_to_the_slab_Å": {"Ru1–Al(s)": [2.48, 2.48, 2.5, 2.5], "Ru1–Ru(s)": [3.02], "C2–Ru(s)": [1.93], "C2–Al(s)": [2.36, 2.36]}, "own_bonds_Å": {"C2–O3": 1.21, "Ru1–Cl4": 2.24}, "bader_charge_e": -2.88, "bader_charges_e": {"Ru1": -1.52, "C2": 0.28, "O3": -1.13, "Cl4": -0.51}, "work_function_eV": {"clean": 3.36, "with_it": 4.98}, "d_band_centre_of_the_bonded_atoms_when_clean_eV": -1.24, "largest_move_of_a_slab_atom_Å": 0.35, "wavenumbers_cm-1": "118i 31 39 88 142 158 164 242 375 393 408 1648", "structure_Å": "Ru1 0.00 0.00 1.61; C2 1.53 2.30 1.01; O3 1.78 2.68 2.12; Cl4 -0.17 -0.27 3.82; Ru(s) 0.00 0.00 -1.41; Al(s) 0.35 -1.99 0.13; Al(s) -0.63 1.91 0.16; Al(s) 2.00 0.15 0.16; Al(s) -1.98 -0.44 0.13; Ru(s) 1.62 2.44 -0.91"}}, "run_times": ["a search for a fragment's poses with the learned potential PET-MAD (88 atoms): 343 s on 16 vCPUs (AMD EPYC).", "a search for a step's saddles with the learned potential PET-MAD (88 atoms): 1,264 s on 16 vCPUs (AMD EPYC).", "rev-vdW-DF2 search for a saddle and its ends in our DFT code, with the learned potential PET-MAD choosing the steps, 2 runs (88 atoms): 177 to 518 s each on 16 vCPUs (AMD EPYC).", "rev-vdW-DF2 relaxation of a slab in our DFT code (84 atoms): 28 s on 16 vCPUs (AMD EPYC).", "rev-vdW-DF2 single point on a slab in our DFT code, with a search for lower electronic states, 3 runs (84 to 88 atoms): 19 to 542 s each on 16 vCPUs (AMD EPYC, Intel Xeon).", "r²SCAN+rVV10 single point on a slab in our DFT code, with a search for lower electronic states, 2 runs (84 to 88 atoms): 89 to 103 s each on 16 vCPUs (AMD EPYC).", "optB88-vdW single point on a slab in our DFT code, with a search for lower electronic states, 2 runs (84 to 88 atoms): 42 to 107 s each on 16 vCPUs (AMD EPYC, Intel Xeon).", "RPBE single point on a slab in our DFT code, with a search for lower electronic states, 2 runs (84 to 88 atoms): 21 to 112 s each on 16 vCPUs (AMD EPYC, Intel Xeon).", "searches for saddles and their ends with a learned potential, and not DFT (88 atoms): 30 s on one shared H100.", "rev-vdW-DF2 force constants of an adsorbate by finite differences in our DFT code (88 atoms): 394 s on 16 vCPUs (AMD EPYC)."]}